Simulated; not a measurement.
{"formula": "CuMoO4", "space_group": "P-1", "property": "refractive index and optical absorption", "method": {"name": "r²SCAN by independent particles, moved to HSE06's gap, without excitons, local fields, phonons or spin–orbit coupling", "program": "dft", "known_error": "We have no test on magnets, and in our tests on 54 other crystals with direct gaps over 1.2 eV, it missed the refractive index measured below the gap by 3% on average."}, "notes": ["The onsets share the error of HSE06's gap. In our tests on nine magnetic oxides of copper, HSE06's gap was always wider than the measured one, by 1.4 eV on average.", "Coordinates of k are in the reciprocal axes of the conventional cell.", "The remaining notes are on the crystal's structure and ground state.", "A real form can lie above another if it is made at high pressure or temperature. DFT can also misrank two forms, as r²SCAN puts rutile above anatase, and hcp Co above bcc.", "r²SCAN can choose the wrong magnetic order, or give one to a crystal that really has none."], "caution": "Some of these results are doubtful; see the notes after them.", "structure": {"cell": {"a": 6.279, "b": 8.024, "c": 9.734, "alpha": 103.87, "beta": 103.17, "gamma": 94.8}, "sites": [["Cu", "2i", 0.0722, 0.4723, 0.1669], ["Cu", "2i", 0.2171, 0.2353, 0.9349], ["Cu", "2i", 0.4049, 0.8044, 0.4949], ["Mo", "2i", 0.0833, 0.1211, 0.3893], ["Mo", "2i", 0.2859, 0.8773, 0.1493], ["Mo", "2i", 0.4334, 0.4603, 0.7249], ["O", "2i", 0.0044, 0.074, 0.7727], ["O", "2i", 0.0436, 0.2835, 0.3065], ["O", "2i", 0.0611, 0.7042, 0.0219], ["O", "2i", 0.1386, 0.8917, 0.5251], ["O", "2i", 0.1979, 0.4545, 0.7957], ["O", "2i", 0.2933, 0.024, 0.0496], ["O", "2i", 0.2912, 0.657, 0.3018], ["O", "2i", 0.3191, 0.2438, 0.5582], ["O", "2i", 0.3459, 0.412, 0.1147], ["O", "2i", 0.3748, 0.0314, 0.344], ["O", "2i", 0.3955, 0.6025, 0.6195], ["O", "2i", 0.4731, 0.2225, 0.8601]], "relaxed_in": "r²SCAN", "starting_structure": "a measured one from the Crystallography Open Database"}, "values": {"refractive_index_at_long_wavelengths": 2.19, "electronic_permittivity": 4.8, "refractive_index_at_589_nm": 2.27, "refractive_index_at_589_nm_by_polarisation": {"at 29° from b": 2.11, "at 29° from a": 2.28, "at 61° from c": 2.42}, "birefringence_at_long_wavelengths": 0.235, "birefringence_at_589_nm": 0.301, "abbe_number": 18, "onset_of_direct_absorption_at_1_per_μm_eV": 3.43, "onset_above_band_gap_eV": 0.03, "onset_of_direct_absorption_at_10_per_μm_eV": 3.84, "direct_absorption_at_589_nm_per_μm": 0, "efficiency_of_an_ideal_solar_cell_0.5_μm_thick_by_direct_absorption_percent": 1.5}, "ground_state": {"method": "r²SCAN", "program": "dft", "energy_above_hull_meV_per_atom": 16, "magnetic_order": "antiferromagnetic", "kind_of_order_is_decided_in_this_method": false}, "notes_on_the_results": {"notes": ["Every transition is moved up by 2.26 eV, which makes the least direct gap 3.43 eV, as in HSE06. The band gap in HSE06 is 3.40 eV, and without phonons nothing is absorbed between the two.", "The transition across r²SCAN's least direct gap, at the zone-boundary point k = (0.5, 0.5, −0.5), is weak: its Kane energy 2|p|²/m is 0.03 eV, as a mean over polarisations. The first transition at that point whose mean Kane energy is 1 eV or more lies 2.87 eV higher.", "Some polarisation reaches 1 per μm at 3.43 eV, and at 3.51 eV all of them do, a spread of 0.08 eV. The first polarisation lies at 55° from c and the last at 31° from b, 83° apart.", "Up to 10 eV, the mean ε₂, smoothed, has peaks of 2.8 at 4.0 eV, 6.2 at 6.3 eV and 5.8 at 8.0 eV.", "The shift exceeds the gap that it corrects, so the strength of the absorption near the edge is uncertain. Where that absorption is strong, the index is uncertain too, even at long wavelengths. In a magnet one shift for all transitions is crude, and those within an ion's own shell, which colour many such crystals, are missing.", "The remaining notes are on the crystal's structure and ground state.", "The crystal lies 16 meV per atom above another structure of this formula, a measured one (COD 1535336) in space group P-1 too but with its atoms arranged differently.", "The magnetic order is undecided, since the lowest states are too close to rank with confidence.", "The gap depends on the order: in r²SCAN and on the same k-points, another state, with a net moment of 0.3 μB per formula unit, has a gap that is 0.06 eV narrower.", "Without a U, the gap in r²SCAN of a compound with moments on an open d shell can be several times too narrow."]}, "run_times": {"this_property": ["HSE06 single point with band energies (36 atoms, 20 k-points, bands at 7 k-points, spin-polarised): 2.6 min on 32 vCPUs (AMD EPYC).", "r²SCAN single point with independent-particle optics, 2 runs (36 atoms, 96 k-points, spin-polarised): 5.0 min (1 k-point for the optics, 76 empty bands) and 34 min (132 empty bands) on 16 vCPUs (AMD EPYC).", "Together these used 12 vCPU-hours."]}}